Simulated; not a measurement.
{"formula": "Ti3CoBe8", "space_group": "R3m", "property": "relaxed structure and formation energy", "method": {"name": "r²SCAN", "program": "dft", "known_error": "On magnetic metals in our tests, it missed measured formation enthalpies by 0.08 eV per atom and volumes by 2% on average. Its competing phases and elements may have used any of our builds. Put on one zero, their energies agreed within 0.13 meV per atom in nine of ten, but about one magnetic run in fifty ended in another state."}, "notes": ["A learned potential took the relaxation's first steps, and DFT finished it. No distortion of lower symmetry was looked for, except any that an order of spins or orbitals brings, so the crystal may be unstable against one.", "The hull is built from a list of measured and predicted phases of these elements, in the same method. Most of those were relaxed by a learned potential and then loosely by DFT, which in a few left the potential's cell as it was.", "In our tests the cohesive energies of 22 transition metals missed by 0.4 eV per atom on average, and a compound carries its elements' errors in proportion.", "A label such as Ti1 counts that element's sites, in the structure's order.", "The formation energy is relative to ω-Ti (lower in r²SCAN than its usual form), ferromagnetic fcc Co (lower in r²SCAN than its usual form) and hcp Be.", "Our list of phases has no other structure of this formula, so none was compared.", "r²SCAN puts the magnetic metals Cr, Fe and Co too low in energy beside many of their compounds, so one that has been made can seem unstable, most of all where that element is among its competing phases. In our tests, the formation energies of CoSb, Co₂P, Zr₂Co, HfCo₂, FeGe, FeSi and Cr₃Si lay about 0.1 to 0.2 eV per atom above measured ones, but those of Pt's alloys with Cr or Fe (CrPt₃, FePt, FePt₃ and Fe₃Pt) lay about as far below.", "r²SCAN can give a metal moments that are too large, or that the real one lacks, and can choose the wrong order."], "caution": "Some of these results are doubtful; see the notes after them.", "structure": {"cell": {"a": 4.414, "c": 21.817}, "sites": [["Ti", "3a", 0, 0, 0], ["Ti", "3a", 0, 0, 0.1271], ["Ti", "3a", 0, 0, 0.5052], ["Co", "3a", 0, 0, 0.6271], ["Be", "3a", 0, 0, 0.3139], ["Be", "3a", 0, 0, 0.8157], ["Be", "9b", 0.1662, 0.8338, 0.8999], ["Be", "9b", 0.1672, 0.8328, 0.3958]], "relaxed_in": "r²SCAN", "before_relaxation": {"source": "a calculated one from the Open Quantum Materials Database", "space_group": "R3m", "cell": {"a": 4.411, "c": 21.784}, "sites": [["Ti", "3a", 0, 0, 0], ["Ti", "3a", 0, 0, 0.1262], ["Ti", "3a", 0, 0, 0.5052], ["Co", "3a", 0, 0, 0.6259], ["Be", "3a", 0, 0, 0.3137], ["Be", "3a", 0, 0, 0.8151], ["Be", "9b", 0.1665, 0.8335, 0.8998], ["Be", "9b", 0.167, 0.833, 0.3953]]}}, "values": {"formation_energy_eV_per_atom": -0.265, "energy_above_hull_meV_per_atom": 0, "cohesive_energy_eV_per_atom": 4.36, "band_gap_eV": 0.0, "states_at_fermi_level_per_eV_per_atom": 0.06, "unenhanced_sommerfeld_coefficient_mJ_per_K2_per_mol_of_atoms": 0.15, "density_g_per_cm3": 3.72, "volume_Å3_per_atom": 10.22, "magnetic_order": "ferromagnetic", "kind_of_order_is_decided_in_this_method": true, "net_moment_μB_per_formula_unit": 2.99, "dimensions_of_bonding": 3, "is_polar": true, "nearest_neighbours_Å": {"Be–Be": 2.18, "Ti–Be": 2.53, "Co–Be": 2.56}, "neighbours": {"Ti1": "12 Be (3 at 2.53, 3 at 2.58 and 6 at 2.59 Å), 3 Co at 2.69 Å and 1 Ti at 2.77 Å", "Ti2": "12 Be (3 at 2.59, 6 at 2.62 and 3 at 2.64 Å) and 4 Ti (3 at 2.73 and 1 at 2.77 Å)", "Ti3": "12 Be (6 at 2.58, 3 at 2.60 and 3 at 2.71 Å), 1 Co at 2.66 Å and 3 Ti at 2.73 Å", "Co": "12 Be (3 at 2.56, 6 at 2.57 and 3 at 2.59 Å) and 4 Ti (1 at 2.66 and 3 at 2.69 Å)", "Be1": "6 Be (3 at 2.18 and 3 at 2.20 Å), 3 Ti at 2.58 Å and 3 Co at 2.59 Å [icosahedron]", "Be2": "6 Be (3 at 2.23 and 3 at 2.28 Å) and 6 Ti (3 at 2.59 and 3 at 2.60 Å) [icosahedron]", "Be3": "6 Be at 2.18 to 2.23 Å, 4 Ti (1 at 2.53, 2 at 2.58 and 1 at 2.64 Å) and 2 Co at 2.57 Å [icosahedron]", "Be4": "6 Be (3 at 2.20, 2 at 2.21 and 1 at 2.28 Å), 1 Co at 2.56 Å and 5 Ti (2 at 2.59, 2 at 2.62 and 1 at 2.71 Å) [icosahedron]"}, "lowest_mixture_of_other_formulas": [{"formula": "TiBe2", "space_group": "Fd-3m", "share_of_atoms": 0.5, "formation_energy_eV_per_atom": -0.251, "structure_is_from": "the Materials Project"}, {"formula": "TiCoBe4", "space_group": "F-43m", "share_of_atoms": 0.5, "formation_energy_eV_per_atom": -0.274, "structure_is_from": "OQMD"}], "energy_above_that_mixture_meV_per_atom": -3}, "notes_on_the_results": {"notes": ["The states at the Fermi level are averaged over about 0.1 eV. Its bands overlap so little that this average may be what gives it most of them, so they and the Sommerfeld coefficient are only rough.", "The relaxed crystal is itself among the listed phases, one from OQMD.", "It has no gap, as the valence and conduction bands overlap, by at least 0.04 eV."]}, "run_times": {"relaxation_and_ground_state": ["The learned potential PET-OMat, first guess at the structure, which DFT may not use (12 atoms): 7 s on 4 vCPUs (Intel Xeon).", "r²SCAN single point, 6 runs (12 atoms): from 6 s (256 k-points, light settings) to 21 s (256 k-points, spin-polarised, light settings) on 4 vCPUs (Intel Xeon), summing to 90 s.", "r²SCAN single point, 15 runs (spin-polarised): from 8 s to 55 s (both of those: 24 atoms, 128 k-points, light settings) on 16 vCPUs (Intel Xeon), summing to 6.5 min.", "r²SCAN relaxation, 3 runs (spin-polarised): from 13 s (12 atoms, 196 k-points, 6 steps) to 19 s (24 atoms, 100 k-points, 5 steps) on 16 vCPUs (Intel Xeon), summing to 45 s.", "r²SCAN single point with band energies, 6 runs (12 atoms, 864 k-points, spin-polarised): from 20 s (bands at 180 k-points) to 40 s (bands at 664 k-points) on 16 vCPUs (Intel Xeon), summing to 2.6 min.", "Together these used 2.7 vCPU-hours."]}}